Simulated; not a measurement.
{"property": "capture of carriers at a defect's level", "host": "silicon", "formula": "Si", "space_group": "Fd-3m", "defect": "Au on a site of Si next to Sn on a site of Si", "symbol": "Au_Si–Sn_Si", "level": "(0/-1)", "series": ["Capture at the levels of Au_Si–Sn_Si in silicon", "Capture at the (0/-1) level of Au_Si in silicon, alone and with a neighbouring defect", "Capture at the (0/-1) level of Sn_Si in silicon, alone and with a neighbouring defect"], "method": "Every value is calculated by DFT, and not measured, in our plane-wave PAW DFT code. Each is under its method's name: the screened hybrid HSE06; DD-r²SCAN, which is r²SCAN with a share of 1/ε∞ = 0.089 of unscreened exact exchange; the middle-range hybrid HISS; or plain r²SCAN, whose gap is too narrow. The cell has 216 sites, on r²SCAN's lattice, with a shifted 2×2×2 k-mesh and smooth cutoffs centred on 330 eV (HSE06 and HISS) and 420 eV (DD-r²SCAN and r²SCAN). Each charge's start came from a search of many sites, shapes and spins in r²SCAN and HSE06, on an earlier build. HSE06 relaxed those starts. To find two states that a downhill path joins, one charge's structure is then given the other charge and relaxed. Each method relaxed both states at those spins, and followed each along the line through the minima, with closed shells kept unpolarised. Lower electronic states were searched for at both minima's structures, and not at the other points. The points take a looser SCF tolerance than the default, which moved a test's energy by under 0.2 meV. Where the carrier leaves its orbital on the defect, the difference of the two curves is extended as a straight line. Levels have Kumagai and Oba's correction (Phys. Rev. B 89, 195205), and count from that method's own band edges. Cross-sections follow Alkauskas, Yan and Van de Walle (Phys. Rev. B 90, 075202), on each method's anharmonic curves. All take HSE06's electron–phonon coupling with the bands within 26 meV of the edge, uncorrected for the cell's charge, and a point charge's Sommerfeld factor at HSE06's harmonic mean mass. That analysis is by our own code. There is no spin–orbit coupling, dispersion term, vibrational entropy or narrowing of the gap by vibrations.", "lab_check": {"result": "This kind missed most of the marks that were set before it was compared with measurements. Only its levels passed. The figures are HSE06's, mostly for Si, Ge and GaN, and no gate oxide or silicon nitride was checked.", "levels": "Passed in HSE06 and DD-r²SCAN, and missed in the other two. 55 of 57 were found, and missed by 0.13 eV on average (10% of the gap), and by up to 0.67. DD-r²SCAN's missed by 0.13, HISS's by 0.18 and r²SCAN's by 0.28. Differences within a host missed by 0.14 eV, which is 90% of their mean size, though those over 0.2 eV had the right sign in 93% of pairs. The only three in oxides (Ga₂O₃ and ZnO) were all about 0.4 eV too shallow (34 to 71% of their depth). HSE06's gaps of GaN and AlN are 8% too narrow, and the other hybrids' 5 to 16% too wide. Oxides' gaps may be further off.", "relaxation_energies": "Missed. 20 were too large by 0.17 eV on average (53% of the measured mean), as an offset and not a factor, and the other hybrids' were larger still. In GaN about 0.07 eV of that comes from how the measured ones are defined. Changes within a host were good to 28%, and those over 0.1 eV had the right sign in 96% of pairs. Ten phonon energies were 37% too low, largely as they leave out the ions beyond the cell.", "light": "Missed. All 16 energies were too low, by 0.45 eV on average (17%; DD-r²SCAN's missed by 12% and HISS's by 11%) and by up to 1.3 in ZnO, though changes over 0.2 eV within a host all had the right sign. Ten widths in GaN were within 11% on average, but their order was unreliable.", "cross_sections": "Missed badly. 30 of 44 got a value. The 16 that release under three times their relaxation energy were off by a median factor of 10, and by up to 10⁵. The other 14 were off by a median factor of about 6,000, and by up to 10¹⁰ or more, nearly all too low, as were all 7 at attractive centres.", "barriers": "Missed. The cross-sections' own had a value for only 11, which missed by 0.02 eV on average, or as much as their size. Of the 16 classical barriers on the curves, 8 were under 0.1 eV, and the rest were 0.12 to 2.3 eV. So a high barrier or a small cross-section here doesn't show that the real capture is slow."}, "known_error": "A random sample, of 69 levels of 25 defects, was repeated in HSE06 in a cell about twice as large, at one k-point. In gaps over 2 eV the levels moved by 0.3% of the gap on average, the relaxation energies by 1.5% of their mean and the barriers by 5% of theirs. In narrower gaps those were 1.3%, 7% and 27%, the last mostly in a few cases. Cross-sections typically moved under twofold, but at worst by over 10⁵ (in Ge). By the later, fuller set of those repeats, about one in nine distances between the minima, and one in seven Huang–Rhys factors, moved by 10% or more. Searching 26 crossings in all coordinates changed their barriers by about 20% of their mean, and lowered 5 by over 0.1 eV. In a small cell, VASP's HSE06 repeated 172 sums of the two relaxation energies to 0.3% of their mean in the wider gaps, and to 0.5% in the narrower. In one more it ended in another electronic state, and was 55% higher. A barrier that rests on an extended curve is rough. Searching 61 defects again, with three times the random moves, found a lower state at 7 of their 183 stable charges (4%).", "definitions": "Q is the mass-weighted distance along the straight line from the higher charge's minimum (x = 0) to the lower's (x = 1). A charge's relaxation energy is its energy at the other's structure above its own minimum. Its phonon energy is from the cell's curvature along Q about that minimum, and its Huang–Rhys factor counts the phonons in its relaxation. A barrier on the curves is the least classical energy at which the two states meet, with the carrier at its band's edge. Tunnelling or a crossing off the line can make a real activation energy far lower, and a repulsive centre's field adds to it. Marcus's is (released − λ)²/4λ, for the mean relaxation energy λ, where the two are within twofold. A capture is inverted if it releases more than the final charge's relaxation energy. Light's energies are vertical ones, between the level and that band's edge. They're given where they lie in the gap and both charges keep the carrier on the defect, and don't show that it glows. A width is at half height, for a Gaussian. It takes one vibration along the line for all those in the cell, and so is narrower than they would give wherever soft and stiff ones both take part. A cross-section is for direct capture by many phonons alone, into one final structure, and is the coefficient over √(3kT/m), with the density-of-states mass. It leaves out capture through excited or hydrogen-like states, other vibrations, Auger capture and light, so a real one can be far larger. The carrier is taken to be in its band, though many oxides trap holes by themselves. A host's atom between the sites, with an empty site beside it, has sometimes just swung aside by about 1 Å, with its bonds whole. A small v is a vacancy.", "notes_with_values_in_HSE06_unless_they_name_another_method": ["Some of these results are doubtful; see the notes after them."], "band_gap_eV": {"HSE06": 1.14, "DD-r²SCAN": 1.15, "HISS": 1.42, "r²SCAN": 0.77}, "level_above_valence_band_eV": {"HSE06": 0.76, "DD-r²SCAN": 0.77, "HISS": 0.93, "r²SCAN": 0.58}, "distance_between_the_minima_u½Å": {"HSE06": 2.51, "DD-r²SCAN": 2.4, "HISS": 2.47, "r²SCAN": 2.32}, "longest_move_of_an_atom_Å": {"HSE06": 0.13, "DD-r²SCAN": 0.12, "HISS": 0.13, "r²SCAN": 0.12}, "states": [{"charge": 0, "net_spin_μB": 1, "structure_in_HSE06": "One Au lies 0.37 Å from a 4-fold site of Si, with 3 Si at 2.37 to 2.43 Å and 1 Sn at 2.67 Å. One Sn lies on a 4-fold site of Si, with 3 Si at 2.54 to 2.55 Å and 1 Au at 2.67 Å. Those two atoms are 2.67 Å apart.", "relaxation_energy_eV": {"HSE06": 0.14, "DD-r²SCAN": 0.13, "HISS": 0.16, "r²SCAN": 0.09}, "phonon_energy_meV": {"HSE06": 14, "DD-r²SCAN": 14, "HISS": 15, "r²SCAN": 14}, "Huang_Rhys_factor": {"HSE06": 10.0, "DD-r²SCAN": 9.5, "HISS": 11.0, "r²SCAN": 6.7}}, {"charge": -1, "net_spin_μB": 0, "structure_in_HSE06": "One Au lies 0.38 Å from a 4-fold site of Si, with 3 Si at 2.36 Å and 1 Sn at 2.64 Å. One Sn lies on a 4-fold site of Si, with 3 Si at 2.53 to 2.56 Å and 1 Au at 2.64 Å. Those two atoms are 2.64 Å apart.", "relaxation_energy_eV": {"HSE06": 0.14, "DD-r²SCAN": 0.13, "HISS": 0.15, "r²SCAN": 0.11}, "phonon_energy_meV": {"HSE06": 14, "DD-r²SCAN": 14, "HISS": 15, "r²SCAN": 13}, "Huang_Rhys_factor": {"HSE06": 10.0, "DD-r²SCAN": 9.4, "HISS": 10.0, "r²SCAN": 8.0}}], "electron_capture": {"reaction": "Au_Si–Sn_Si(0) + e⁻ → Au_Si–Sn_Si(-1)", "centre": "neutral", "energy_released_eV": {"HSE06": 0.38, "DD-r²SCAN": 0.38, "HISS": 0.49, "r²SCAN": 0.19}, "barrier_rests_on_an_extended_curve_in": "DD-r²SCAN and HISS", "barrier_on_the_curves_eV": {"HSE06": 0.15, "DD-r²SCAN": 0.13, "HISS": "0.2 to 0.3, by where the extension begins", "r²SCAN": 0.03}, "Marcus's_barrier_eV": {"HSE06": 0.11, "DD-r²SCAN": 0.12, "HISS": 0.18, "r²SCAN": 0.02}, "emitted_light_eV": {"HSE06": 0.24, "DD-r²SCAN": 0.25, "HISS": 0.34, "r²SCAN": 0.08}, "its_width_at_0_K_eV": {"HSE06": 0.1, "DD-r²SCAN": 0.1, "HISS": 0.11}, "absorbed_light_that_frees_the_carrier_eV": {"HSE06": 0.52, "DD-r²SCAN": 0.52, "HISS": 0.65, "r²SCAN": 0.28}, "direct_multiphonon_cross_section_at_300_K_cm²": {"HSE06": 3.4e-17, "DD-r²SCAN": 3.7e-17, "r²SCAN": 1.3e-15}, "its_range_among_the_hybrids_in_decades": 0.0, "in_HSE06": {"coupling_eV_per_u½Å": 0.0044, "coupling_taken_at": "Au_Si–Sn_Si(-1)", "Sommerfeld_factor_at_300_K": 1.0, "coefficient_at_300_K_cm³_per_s": 7.1e-10, "cross_section_cm²": {"150 K": 2.5e-18, "450 K": 1.1e-16}, "its_activation_energy_near_300_K_eV": 0.09}}, "hole_capture": {"reaction": "Au_Si–Sn_Si(-1) + h⁺ → Au_Si–Sn_Si(0)", "centre": "attractive", "energy_released_eV": {"HSE06": 0.76, "DD-r²SCAN": 0.77, "HISS": 0.93, "r²SCAN": 0.58}, "barrier_rests_on_an_extended_curve_in": "HSE06, DD-r²SCAN, HISS and r²SCAN", "barrier_on_the_curves_eV": {"HSE06": 0.74, "DD-r²SCAN": 0.81, "HISS": 1.04, "r²SCAN": 0.53}, "Marcus's_barrier_eV": {"HSE06": 0.7, "DD-r²SCAN": 0.75, "HISS": 0.97, "r²SCAN": 0.59}, "emitted_light_eV": {"HSE06": 0.62, "DD-r²SCAN": 0.63, "HISS": 0.77, "r²SCAN": 0.49}, "its_width_at_0_K_eV": {"HSE06": 0.1, "DD-r²SCAN": 0.1, "HISS": 0.11}, "absorbed_light_that_frees_the_carrier_eV": {"HSE06": 0.89, "DD-r²SCAN": 0.9, "HISS": 1.08, "r²SCAN": 0.69}, "doubts_on_the_cross_section": "In HSE06 the capture releases over three times its relaxation energy, where one vibration gives far too little, and other routes usually take over. An attractive centre often captures much faster through its hydrogen-like states.", "direct_multiphonon_cross_section_at_300_K_cm²": {"HSE06": 5.1e-23, "DD-r²SCAN": 1.1e-23, "HISS": "under 1e-24", "r²SCAN": 3.2e-20}, "in_HSE06": {"coupling_eV_per_u½Å": 0.014, "coupling_taken_at": "Au_Si–Sn_Si(0)", "Sommerfeld_factor_at_300_K": 6.9, "coefficient_at_300_K_cm³_per_s": 7.9e-16, "cross_section_cm²": {"150 K": "under 1e-24", "450 K": 1.7e-20}, "its_activation_energy_near_300_K_eV": 0.4}}, "agreement_between_methods": {"the_level_lies": {"in the gap's upper half": "HSE06, DD-r²SCAN, HISS and r²SCAN"}, "the_lower_barrier_on_the_curves_is": {"the electron's": "HSE06, DD-r²SCAN and r²SCAN"}, "the_electron's_capture_is": {"inverted": "HSE06, DD-r²SCAN, HISS and r²SCAN"}, "the_hole's_capture_is": {"inverted": "HSE06, DD-r²SCAN, HISS and r²SCAN"}, "range_of_λ_among_the_hybrids_as_percent_of_its_mean": 15}, "atoms_in_HSE06": {"orbital_that_takes_the_carrier": "By Löwdin's projections at x = 0.5 and one k-point, which can make like atoms differ, it has 36% on Si3 (mostly p), 10% on Au1 (mostly d), 6% on Si2 (mostly p) and 5% on Si1 (mostly p), and 11% on the half of the atoms that is furthest from the defect.", "bonds_and_near_distances_that_change_most_Å_from_0_to_-1": ["Si3–Au1 2.434 → 2.364", "Au1–Sn1 2.674 → 2.636", "Si2–Si7 2.350 → 2.325", "Si1–Si8 2.349 → 2.325", "Si11–Si9 2.357 → 2.334", "Si12–Si10 2.356 → 2.334"], "columns": "atom | place at x = 0, in Å from the defect's middle | move to x = 1, in Å | moments at x = 0 and 1, in μB", "nearest_atoms": ["Au1 | 0.76 -0.76 -0.80 | 0.06 -0.07 0.09 | 0.19 0.00", "Sn1 | -0.76 0.76 0.80 | 0.01 -0.01 -0.08 | 0.02 0.00", "Si1 | 2.06 0.93 -1.83 | -0.10 -0.01 -0.01 | 0.05 0.00", "Si2 | -0.93 -2.06 -1.83 | 0.01 0.10 -0.01 | 0.05 0.00", "Si3 | 1.98 -1.98 0.90 | 0.03 -0.03 0.04 | 0.22 0.00", "Si4 | -2.22 2.22 -0.67 | -0.01 0.01 -0.01 | 0.03 0.00", "Si5 | 0.75 2.20 2.27 | -0.01 -0.02 -0.03 | 0.00 0.00", "Si6 | -2.20 -0.75 2.27 | 0.02 0.01 -0.02 | 0.00 0.00", "Si7 | -2.15 -0.63 -3.23 | -0.03 0.01 -0.03 | 0.04 0.00", "Si8 | 0.63 2.15 -3.23 | -0.01 0.03 -0.03 | 0.04 0.00", "Si9 | 3.33 -0.59 2.22 | 0.03 -0.04 0.03 | 0.03 0.00", "Si10 | 0.59 -3.34 2.22 | 0.04 -0.02 0.03 | 0.03 0.00", "Si11 | 4.69 -1.96 3.59 | 0.02 0.00 0.03 | 0.03 0.00", "Si12 | 1.95 -4.69 3.59 | 0.00 -0.02 0.03 | 0.03 0.00"]}, "curves_in_HSE06": {"columns": "x | Q in u½Å | the cell's energy in eV above its own minimum, of Au_Si–Sn_Si(0) | of Au_Si–Sn_Si(-1). Brackets mark a point that the curve leaves out, as one charge's electrons are changing their state there or before it, and a dash one that wasn't obtained.", "points": ["-4.35 | -10.89 | 2.640 | –", "-3.11 | -7.80 | 1.363 | (1.849)", "-2.03 | -5.08 | 0.601 | (1.030)", "-1.00 | -2.50 | 0.144 | 0.521", "0.00 | 0.00 | 0.000 | 0.136", "0.25 | 0.63 | 0.009 | 0.077", "0.50 | 1.25 | 0.036 | 0.035", "0.75 | 1.88 | 0.079 | 0.009", "1.00 | 2.51 | 0.140 | 0.000", "2.00 | 5.02 | (0.256) | 0.145", "3.03 | 7.60 | – | 0.607", "4.07 | 10.19 | – | 1.405", "5.14 | 12.90 | – | 2.605"]}, "host_crystal": {"primitive_cell_Å": ["0.0000 2.7221 -2.7221", "-2.7221 -2.7221 0.0000", "0.0000 2.7221 2.7221"], "supercell_matrix": [[-3, -6, -3], [-3, 0, 3], [-3, 0, -3]], "nearest_image_Å": 16.3, "means_over_directions_in_HSE06": {"optical_permittivity": 11.22, "static_permittivity": 11.2}, "masses_of_one_band_and_valley_in_HSE06": {"electron": {"density_of_states": 0.32, "harmonic_mean": 0.26}, "hole": {"density_of_states": 0.57, "harmonic_mean": 0.22}}}, "notes_on_the_results": {"notes_with_values_in_HSE06_unless_they_name_another_method": ["In r²SCAN the carrier changes its orbital on the defect between the minima. The curves keep to one orbital, so barriers beyond that change are less sure."]}, "run_times": ["HSE06 relaxation and search for lower electronic states in our DFT code, 3 runs (216 atoms): 33 to 71 s each on one H100.", "HSE06 in our DFT code: both charges' relaxations, the points of both curves, and the searches for lower electronic states (216 atoms): 549 s on one H100.", "HSE06 relaxation of the perfect supercell, and band edges in the primitive cell, in our DFT code (216 atoms): 14 s on one H100.", "HSE06 electron–phonon couplings with the band edges in our DFT code (216 atoms): 268 s on one H100.", "DD-r²SCAN in our DFT code: both charges' relaxations, the points of both curves, and the searches for lower electronic states (216 atoms): 867 s on one H100.", "DD-r²SCAN relaxation of the perfect supercell, and band edges in the primitive cell, in our DFT code (216 atoms): 18 s on one H100.", "HISS in our DFT code: both charges' relaxations, the points of both curves, and the searches for lower electronic states (216 atoms): 623 s on one H100.", "HISS relaxation of the perfect supercell, and band edges in the primitive cell, in our DFT code (216 atoms): 37 s on one H200.", "r²SCAN in our DFT code: both charges' relaxations, the points of both curves, and the searches for lower electronic states (216 atoms): 3,853 s on 32 vCPUs (AMD EPYC 9755).", "r²SCAN relaxation of the perfect supercell, and band edges in the primitive cell, in our DFT code (216 atoms): 38 s on 32 vCPUs (AMD EPYC)."]}